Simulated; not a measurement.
{"formula": "MnFe3P4", "space_group": "Pm", "property": "orbital make-up of the electronic states", "method": {"name": "r²SCAN, with Löwdin's projections of the states", "program": "our DFT code", "known_error": "In our tests on 61 crystals, our DFT code and VASP agreed within 0.05 eV on a centre and 1 point on a share nine times in ten, but another choice of orbitals often changes a share by 10 to 60% of itself, and typically moves a centre by 0.1 eV, or by 0.3 for an early metal's d and 0.7 for a metal's p."}, "notes": ["Our DFT code projects the states on free atoms' orbitals, made orthogonal by Löwdin's method, and our own script averages over energy, so counts and shares are approximate.", "A shell's centre is the mean energy of the middle 80% of its filled states, over all its element's atoms, and its marks are the means around their 10% and 90% points. Its count includes its share of the bonds, so a formally empty shell has one too.", "Energies are from the Fermi level, and states are counted down to −12 eV, or −17 for P 3p. A shell may have gaps between its marks, so its centre is a mean and needn't be a level. Weight in a distant band can pull a mark far out, and the centre too.", "Densities of states are of both spins, and are converged to about 5%, except beside narrow peaks and in dips. Those at the Fermi level are averaged over about 0.1 eV, so beside a steep edge they take in its tail.", "The rest of the states lies in shells that aren't named, such as most elements' outer s, or in no orbital, as between the atoms. Most metals' empty p shells aren't projected on, so their neighbours' counts and shares take in part of that weight.", "The remaining notes are on the crystal's structure and ground state.", "r²SCAN puts the magnetic metals Cr, Fe and Co too low in energy beside many of their compounds, so one that has been made can seem unstable, most of all where that element is among its competing phases.", "r²SCAN can give a metal moments that are too large, or that the real one lacks, and can choose the wrong order."], "structure": {"cell": {"a": 5.172, "b": 3.095, "c": 5.765, "beta": 90.12}, "sites": [["Mn", "1a", 0, 0, 0], ["Fe", "1a", 0.4982, 0, 0.0988], ["Fe", "1b", 0.4961, 0.5, 0.5024], ["Fe", "1b", 0.9963, 0.5, 0.6019], ["P", "1a", 0.1919, 0, 0.3703], ["P", "1a", 0.686, 0, 0.7291], ["P", "1b", 0.3109, 0.5, 0.8674], ["P", "1b", 0.802, 0.5, 0.2345]], "relaxed_in": "r²SCAN", "starting_structure": "a calculated one from the Open Quantum Materials Database"}, "values": {"filled_shells": {"Mn 3d": {"electrons_per_atom": 6.0, "centre_eV": -2.56, "lower_mark_eV": -5.5, "upper_mark_eV": -0.6}, "Fe 3d": {"electrons_per_atom": 7.0, "centre_eV": -2.41, "lower_mark_eV": -5.2, "upper_mark_eV": -0.7}, "P 3p": {"electrons_per_atom": 3.6, "centre_eV": -5.11, "lower_mark_eV": -8.6, "upper_mark_eV": -2.5}}, "states_at_the_fermi_level_per_eV_per_atom": 0.42, "mean_states_per_eV_per_atom_in_ranges_from_the_fermi_level": {"−1.5 to 0 eV": 0.84, "−0.3 to 0 eV": 0.39, "0 to 0.3 eV": 0.28, "0 to 1.5 eV": 0.52}, "shares_at_the_fermi_level_percent": {"Fe 3d": 53, "Mn 3d": 30, "P 3p": 11, "the rest": 7}, "states_at_the_fermi_level_per_eV_per_atom_of_its_element": {"Mn 3d": 1.0, "Fe 3d": 0.59, "P 3p": 0.088}}, "ground_state": {"method": "r²SCAN", "program": "our DFT code", "energy_above_hull_meV_per_atom": 23, "magnetic_order": "antiferromagnetic"}, "notes_on_the_results": {"notes": ["Within 1.5 eV of the Fermi level the density of states, per eV and atom and averaged over about 0.1 eV, is highest (1.12) at −0.95 eV. Within 1.5 eV of the Fermi level it is lowest (0.24) at +0.25 eV."]}, "run_times": {"this_property": ["Our DFT code, r²SCAN single point with density of states (16 atoms, 231 k-points, 1,638-point k-mesh for the density of states, spin-polarised): 2.2 min on 16 vCPUs (AMD EPYC)."]}}